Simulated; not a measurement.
{"formula": "RhPd2Al4", "space_group": "Cmmm", "property": "electric field gradients and quadrupole couplings", "method": {"name": "r²SCAN", "program": "our DFT code", "known_error": "In our tests on 74 crystals, 83 quadrupole couplings of various elements lay typically 10% from the measured ones, and within 25% four times in five, though small ones can be far off."}, "notes": ["The gradients are for atoms at rest. Vzz is the tensor's principal value of largest size. A coupling is the size of eQVzz/h, for the isotope's tabulated quadrupole moment Q (Stone, IAEA, INDC(NDS)-0833, 2021). A site's number counts its element's sites in the structure's order.", "The gradient at Pd is what is left of large parts that cancel. In our repeats of gradients over 0.3 × 10²¹ V/m² that passed our other checks, our DFT code's and VASP's sizes differed by over a quarter at 3 of 36 sites of Pd and 12 of 55 of Pt."], "caution": "Some of these results are doubtful; see the notes after them.", "structure": {"cell": {"a": 6.003, "b": 8.42, "c": 4.203}, "sites": [["Rh", "2a", 0, 0, 0], ["Pd", "4j", 0, 0.2413, 0.5], ["Al", "4e", 0.25, 0.25, 0], ["Al", "4h", 0.2677, 0, 0.5]], "relaxed_in": "r²SCAN", "starting_structure": "a calculated one from the Alexandria database"}, "values": {"sites": {"Rh": {"Vzz_1e21_V_per_m2": null}, "Pd": {"Vzz_1e21_V_per_m2": 5.05, "asymmetry": 0.39, "isotope": "105Pd", "quadrupole_coupling_size_MHz": 80.5, "highest_NQR_line_MHz": 23.5}, "Al1": {"Vzz_1e21_V_per_m2": 3.72, "asymmetry": 0.58, "Vzz_axis": "at 68° to its shortest bond (to Pd)", "isotope": "27Al", "quadrupole_coupling_size_MHz": 13.2, "highest_NQR_line_MHz": 3.74}, "Al2": {"Vzz_1e21_V_per_m2": 1.19, "asymmetry": 0.29, "Vzz_axis": "along c", "isotope": "27Al", "quadrupole_coupling_size_MHz": 4.23, "highest_NQR_line_MHz": 1.25}}}, "ground_state": {"method": "r²SCAN", "program": "our DFT code", "energy_above_hull_meV_per_atom": 56, "magnetic_order": "none"}, "notes_on_the_results": {"notes": ["In 10²¹ V/m², Vzz comes out as −0.54 (asymmetry 0.32) at Rh. That isn't given as a value, since it changes much with the k-points.", "By Löwdin's projections, Al1's p orbital along the axis of Vzz holds 0.57 electrons, and the two across it 0.79 each on average; Al2's p orbital along the axis of Vzz holds 0.68 electrons, and the two across it 0.76 each on average. These counts move charge from anions to cations, so they compare only between sites with like neighbours, and to about 0.03 electron. In our tests such counts followed large changes of a gradient, but not always those of about 10%.", "At Pd, a coarser mesh of k-points may change the gradient by up to a quarter, or by 0.04 × 10²¹ V/m² where it is small."]}, "run_times": {"this_property": ["Our DFT code, r²SCAN single point with electric field gradients, 2 runs (7 atoms): 14 s (3,920 k-points) and 14 s (1,872 k-points) on 16 vCPUs (AMD EPYC).", "Our DFT code, r²SCAN single point (7 atoms, 768 k-points): 12 s on 4 vCPUs (AMD EPYC).", "Together these used 8.3 vCPU-minutes."]}}